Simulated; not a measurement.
{"formula": "Zr4Co4Ge7", "space_group": "I4/mmm", "property": "surface energy and work function", "of": {"face": "(1 1 0)", "terminations": ["half a plane of Ge, with Ge at 0.09 Å beneath it as cut", "half a plane of Ge, with 2 Ge at 1.06 Å and Zr at 1.20 Å beneath it as cut"]}, "method": {"name": "r²SCAN on a slab", "program": "dft", "known_error": "In our r²SCAN tests on four faces of Fe and Ni, work functions were 0.25 to 1.0 eV too low, and Fe's mean surface energy matched measurement; other magnets' are untested."}, "notes": ["The slab was started in the crystal's magnetic order, and no other was tried at the face.", "The surface stress is rough: in our test on one face of a metal, it went from 0.8 to 1.9 N/m with the mesh and the thickness.", "The moments are sizes, for each element's outermost atoms, however deep those lie. Each is within a sphere whose radius is about 0.4 of its atom's shortest bond, so a change in that bond at the face changes the value by that alone.", "The cut leaves half of one plane on each side, and a face that ends in a whole plane can have very different values.", "The cut breaks 16.4 Co–Ge (2.45 to 2.47 Å), 16.4 Zr–Co (3.10 to 3.11 Å), 12.3 Zr–Ge (2.75 to 2.92 Å) and 2.1 Ge–Ge (2.46 Å) bonds per nm², for the two new faces together.", "The slab's two sides differ, so its energy and stress are their means, and any pair of numbers is in the order of the terminations.", "The slab is bare and stoichiometric. A learned potential (PET-OMat) chose its cut and starting positions, from which r²SCAN relaxed it, with its middle held. A reconstruction may have been missed, and no other thickness was tried."], "caution": "Some of these results are doubtful; see the notes after them.", "structure": {"cell": {"a": 13.169, "c": 5.237}, "sites": [["Zr", "8h", 0.361, 0.361, 0], ["Zr", "8i", 0.1967, 0, 0], ["Co", "16k", 0.1477, 0.6477, 0.25], ["Ge", "4e", 0, 0, 0.2503], ["Ge", "8h", 0.2082, 0.2082, 0], ["Ge", "8i", 0.4065, 0, 0], ["Ge", "8j", 0.2069, 0.5, 0]], "relaxed_in": "r²SCAN", "starting_structure": "a calculated one from the Materials Project", "slab": {"atoms": 60, "thickness_A": 18.6, "surface_cell": {"a": 5.24, "b": 9.67, "gamma": 74.3}}}, "values": {"mean_surface_energy_J_per_m2": 1.72, "work_function_eV": [4.78, 4.59], "mean_tensile_surface_stress_averaged_over_directions_N_per_m": 1.6, "outer_atoms_move_out_from_slab_middle_A": [{"Ge": 0.09}, {"Ge": 0.08}], "moment_within_spheres_of_topmost_atoms_μB": [{"Co": {"least": 0.5, "greatest": 1.38}}, {"Co": 1.44}], "their_moment_within_spheres_in_the_crystal_μB": [{"Co": 0.58}, {"Co": 0.58}]}, "ground_state": {"method": "r²SCAN", "program": "dft", "energy_above_hull_meV_per_atom": 0, "magnetic_order": "antiferromagnetic"}, "notes_on_the_results": {"notes": ["Those differ slightly, which adds to the error of any difference between the runs, and can by itself fail a check.", "Another cut of this face, which the learned potential puts about as low or lower, wasn't calculated to the end or failed a check.", "The remaining notes are on the crystal's structure and ground state.", "DFT often gives a metal weak moments that the real one lacks, so this one's may not be real."]}, "run_times": {"this_property": ["The learned potential PET-OMat, first guess at the structure, which DFT may not use (30 atoms): 7 s on 4 vCPUs (AMD EPYC).", "The learned potential PET-OMat, screening and relaxations of candidate slabs, 3 runs (at most 96 atoms): from 51 s to 91 s (both of those: 1 face) on 16 vCPUs, summing to 3.5 min.", "r²SCAN relaxation in a fixed cell, with its SCF unconverged (60 atoms, 21 k-points, spin-polarised, cell with vacuum, 3 steps): 2.6 h on 16 vCPUs (Intel Xeon).", "r²SCAN relaxation in a fixed cell (60 atoms, 21 k-points, spin-polarised, cell with vacuum, 7 steps): 4.4 h on 32 vCPUs (Intel Xeon).", "r²SCAN single point, 9 runs (spin-polarised): from 7.3 min (30 atoms, 504 k-points) to 39 min (90 atoms, 36 k-points, cell with vacuum) on 16 vCPUs (Intel Xeon), summing to 2.9 h.", "r²SCAN relaxation in a fixed cell, 3 runs (spin-polarised, cell with vacuum): from 11 min (60 atoms, 28 k-points, 7 steps) to 37 min (60 atoms, 28 k-points, 6 steps) on 16 vCPUs (Intel Xeon), summing to 66 min.", "r²SCAN relaxation in a fixed cell, 2 runs (90 atoms, 16 k-points, spin-polarised, cell with vacuum, 7 steps): 26 to 70 min each on 32 vCPUs (Intel Xeon).", "Together these used 297 vCPU-hours.", "These runs were for 6 cuts of its faces together."]}}